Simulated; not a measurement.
{"formula": "Sc2CuAu", "space_group": "P4/mmm", "property": "plasma frequency and Fermi velocity", "method": {"name": "r²SCAN", "program": "The DFT code and BoltzTraP2 26.3.1", "known_error": "In our tests on 28 metals, its plasma frequencies missed the measured ones by 13% in the median and were mostly too high, most of all in the magnets Fe and FeSn, at 1.7 and 2.6 times the measured."}, "notes": ["BoltzTraP2 interpolated the bands from 640 irreducible k-points. The sums over the Fermi surface are at 300 K, without spin–orbit coupling. The plasma frequency is Drude's, unscreened. All electrons are taken to have one mean free path λ, which isn't calculated. Correlations that make electrons heavier are left out."], "caution": "The crystal's structure or ground state is in some doubt; see the notes after the results.", "values": {"plasma_frequency_eV": 5.17, "rms_fermi_velocity_1e5_m_per_s": 5.32, "resistivity_times_mean_free_path_1e-16_ohm_m2": 10.2, "lowest_plasma_frequency_eV": 4.99, "highest_plasma_frequency_eV": 5.52, "resistivity_times_mean_free_path_along_best_axis_1e-16_ohm_m2": 9.19, "resistivity_times_mean_free_path_along_worst_axis_1e-16_ohm_m2": 10.8}, "structure": {"cell": {"a": 4.678, "c": 3.34}, "sites": [["Sc", "2e", 0, 0.5, 0.5], ["Cu", "1a", 0, 0, 0], ["Au", "1c", 0.5, 0.5, 0]], "relaxed_in": "r²SCAN", "starting_structure": "a calculated one from the Open Quantum Materials Database"}, "ground_state": {"method": "r²SCAN", "program": "dft", "energy_above_hull_meV_per_atom": 13, "magnetic_order": "none"}, "notes_on_the_results": {"notes": ["The plasma frequency is 4.99 eV in the ab plane and 5.52 along c, with a root mean square of 5.17. On their own k-mesh, these sums have 0.66 states per eV and atom at the Fermi level.", "The resistivity times λ is 10.8 × 10⁻¹⁶ Ω m² in the ab plane and 9.19 along c, with a harmonic mean of 10.2.", "The remaining notes are on the crystal's structure and ground state.", "Another structure of this formula, one from the Materials Project in space group Fm-3m, lies 5 meV per atom below the crystal."]}, "run_times": {"this_property": ["r²SCAN single point with band energies, 5 runs (4 atoms, 588 k-points): from 8 s (bands at 320 k-points) to 17 s (bands at 640 k-points) on 4 vCPUs, summing to 60 s.", "BoltzTraP2, band interpolation and Boltzmann transport, 3 runs (4 atoms, 4 bands): from 6 s (110 irreducible k-points) to 9 s (640 irreducible k-points) on 4 vCPUs (Intel Xeon), summing to 21 s.", "Together these used 5.4 vCPU-minutes."]}}